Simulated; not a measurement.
{"formula": "C13H8Cl2N6O2", "space_group": "P-1", "property": "orbital make-up of the electronic states", "method": {"name": "r²SCAN+rVV10, with Löwdin's projections of the states", "program": "our DFT code", "known_error": "In our tests on 61 crystals, our DFT code and VASP agreed within 0.05 eV on a centre and 1 point on a share nine times in ten, but another choice of orbitals often changes a share by 10 to 60% of itself, and typically moves a centre by 0.1 eV, or by 0.3 for an early metal's d and 0.7 for a metal's p."}, "notes": ["Our DFT code projects the states on free atoms' orbitals, made orthogonal by Löwdin's method, and our own script averages over energy, so counts and shares are approximate.", "A shell's centre is the mean energy of the middle 80% of its filled states, over all its element's atoms, and its marks are the means around their 10% and 90% points. Its count includes its share of the bonds, so a formally empty shell has one too.", "Energies are from the valence-band top, and states are counted down to −12 eV. A shell may have gaps between its marks, so its centre is a mean and needn't be a level. Weight in a distant band can pull a mark far out, and the centre too.", "The shares of the highest filled and the lowest empty state are means over any states that are degenerate with them. Those within 0.3 eV can differ, since a flatter band nearby can outweigh that state.", "The rest of the states lies in shells that aren't named, such as most elements' outer s, or in no orbital, as between the atoms."], "caution": "Some of these results are doubtful; see the notes after them.", "structure": {"cell": {"a": 6.268, "b": 7.369, "c": 14.882, "alpha": 95.07, "beta": 97.23, "gamma": 90.49}, "sites": [["C", "2i", 0.0477, 0.1407, 0.4122], ["C", "2i", 0.0233, 0.2525, 0.9462], ["C", "2i", 0.0791, 0.7572, 0.8757], ["C", "2i", 0.096, 0.6608, 0.4386], ["C", "2i", 0.1175, 0.2881, 0.5634], ["C", "2i", 0.1159, 0.3238, 0.1066], ["C", "2i", 0.1734, 0.8219, 0.039], ["C", "2i", 0.164, 0.8032, 0.5911], ["C", "2i", 0.1897, 0.1875, 0.4902], ["C", "2i", 0.1665, 0.3262, 0.018], ["C", "2i", 0.2225, 0.8267, 0.9514], ["C", "2i", 0.237, 0.7054, 0.5171], ["C", "2i", 0.2962, 0.8438, 0.7593], ["H", "2i", 0.0041, 0.71, 0.7403], ["H", "2i", 0.1016, 0.0584, 0.3556], ["H", "2i", 0.1509, 0.5851, 0.3804], ["H", "2i", 0.2869, 0.8771, 0.096], ["H", "2i", 0.317, 0.3883, 0.0073], ["H", "2i", 0.3537, 0.1418, 0.4942], ["H", "2i", 0.3736, 0.8861, 0.9396], ["H", "2i", 0.4023, 0.6621, 0.5218], ["O", "2i", 0.2418, 0.4045, 0.258], ["O", "2i", 0.4256, 0.4927, 0.1559], ["N", "2i", 0.1234, 0.7657, 0.788], ["N", "2i", 0.2703, 0.4122, 0.1772], ["N", "2i", 0.3113, 0.8543, 0.6697], ["N", "2i", 0.4037, 0.0295, 0.255], ["N", "2i", 0.4742, 0.9166, 0.8069], ["N", "2i", 0.504, 0.9349, 0.6635], ["Cl", "2i", 0.0876, 0.2572, 0.8368], ["Cl", "2i", 0.2999, 0.3551, 0.6581]], "relaxed_in": "r²SCAN+rVV10", "starting_structure": "a measured one from the Crystallography Open Database"}, "values": {"filled_shells": {"C 2p": {"electrons_per_atom": 2.6, "centre_eV": -5.21, "lower_mark_eV": -9.8, "upper_mark_eV": -1.3}, "H 1s": {"electrons_per_atom": 0.6, "centre_eV": -6.31, "lower_mark_eV": -10.3, "upper_mark_eV": -3.8}, "O 2p": {"electrons_per_atom": 4.4, "centre_eV": -3.93, "lower_mark_eV": -8.7, "upper_mark_eV": -1.7}, "N 2p": {"electrons_per_atom": 2.9, "centre_eV": -5.28, "lower_mark_eV": -10.0, "upper_mark_eV": -1.4}, "Cl 3p": {"electrons_per_atom": 5.0, "centre_eV": -3.18, "lower_mark_eV": -6.6, "upper_mark_eV": -1.4}}, "shares_within_0.3_eV_of_the_valence_band_top_percent": {"C 2p": 45, "N 2p": 38, "Cl 3p": 12, "O 2p": 4, "the rest": 1}, "shares_within_0.3_eV_of_the_conduction_band_bottom_percent": {"O 2p": 38, "C 2p": 30, "N 2p": 29, "the rest": 3}, "shares_of_the_highest_filled_state_percent": {"C 2p": 53, "N 2p": 29, "Cl 3p": 14, "O 2p": 3, "the rest": 1}, "shares_of_the_lowest_empty_state_percent": {"O 2p": 39, "C 2p": 29, "N 2p": 29, "the rest": 3}}, "ground_state": {"method": "r²SCAN+rVV10", "program": "our DFT code", "energy_above_hull_meV_per_atom": 430, "magnetic_order": "none"}, "notes_on_the_results": {"notes": ["What a shell has below the lowest energy that is counted, as in the 2s bands of N, O and F, is left out, so its count can be short. That limit may run through a band here, so the marks and centres of H 1s and N 2p may depend on it.", "The remaining notes are on the crystal's structure and ground state.", "Its volume ends 7% smaller than in the measured structure from which it began. The calculation leaves out thermal and zero-point expansion.", "In our tests on crystals of molecules, so narrow a gap in r²SCAN+rVV10 was typically 25 to 40% narrower than HSE06's, which may itself be too narrow."]}, "run_times": {"this_property": ["Our DFT code, r²SCAN+rVV10 single point with density of states (62 atoms, 48 k-points, 288-point k-mesh for the density of states): 10 min on 16 vCPUs (Intel Xeon)."]}}